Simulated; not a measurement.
{"formula": "CuMnO2", "space_group": "C2/m", "property": "the elastic constants, and the bulk, shear and Young's moduli, in a hybrid", "method": {"name": "small strains in a hybrid, starting from the crystal as relaxed in r²SCANh", "program": "dft", "run_in": "r²SCANh", "as_run": ["The DFT code strained the relaxed crystal in r²SCANh. Its stresses aren't corrected for its coarse k-mesh, since r²SCAN may not hold this insulator's state."], "by_quantity": ["bulk modulus: r²SCANh, Hill's mean"], "in_general": "The crystal is strained slightly along each independent direction, in the hybrid that relaxed it and its own magnetic order. Each cell's atoms are relaxed on a coarse k-mesh, and r²SCAN's change of stress on a fine one corrects for that, except in a magnetic or correlated insulator, or where a strain nearly closes r²SCAN's gap. The moduli are Hill's means at 0 K. The DFT code relaxes the crystal and each strained cell's atoms, and gives the stresses. Our own scripts combine them and fit the constants."}, "notes": ["The DFT code strained the relaxed crystal in r²SCANh. Its stresses aren't corrected for its coarse k-mesh, since r²SCAN may not hold this insulator's state."], "caution": "Some of these results are doubtful; see the notes after them.", "structure": {"cell": {"a": 5.601, "b": 2.87, "c": 5.863, "beta": 103.97}, "sites": [["Cu", "2a", 0, 0, 0], ["Mn", "2d", 0, 0.5, 0.5], ["O", "4i", 0.0919, 0, 0.3209]], "relaxed_in": "r²SCANh", "starting_structure": "a calculated one from the Materials Project"}, "values": {"bulk_modulus_in_GPa": 133, "shear_modulus_in_GPa": 47, "Young's_modulus_in_GPa": 125}, "notes_on_the_results": {"notes": ["Elastic constants in GPa (atoms relaxed under strains of about 1%, x along a and y in the plane of a and b, averaged over magnetic domains): C₁₁ = 136, C₁₂ = 59.7, C₁₃ = 89.2, C₂₂ = 288, C₂₃ = 113, C₃₃ = 410, C₄₄ = 28.5, C₅₅ = 18.0, C₆₆ = 47.6, C₁₅ = 0.9, C₂₅ = −0.2, C₃₅ = 2.0, C₄₆ = −2.5.", "A polycrystal, by Hill's mean: bulk modulus 133 GPa, shear modulus 46.6 GPa, Young's modulus 125 GPa, Poisson's ratio 0.34. The crystal is so anisotropic that the mean is only a rough guide, since Reuss's and Voigt's bounds put the shear modulus between 36.2 and 57.0 GPa."]}, "run_times": {"this_calculation": ["r²SCANh relaxation in a fixed cell for the elastic constants, 13 runs (8 atoms, 96 k-points, spin-polarised): from 27 s to 1.8 min (both of those: 4 steps) on 16 vCPUs, summing to 14 min."]}}